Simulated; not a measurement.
{"formula": "Dy2O3", "space_group": "C2/m", "property": "refractive index and optical absorption", "method": {"name": "r²SCAN by independent particles, moved to HSE06's gap, without excitons, local fields, phonons or spin–orbit coupling", "program": "our DFT code"}, "notes": ["The 4f electrons of Dy are held in the core, so every transition from or to them is missing, and the real crystal can absorb light below these onsets.", "Coordinates of k are in the reciprocal axes of the conventional cell.", "The remaining notes are on the crystal's structure and ground state.", "Dy is calculated as trivalent, with its 4f electrons held in the core, so their moment and levels are left out. Its PAW file is pslibrary's, regenerated with an added f projector that was set by agreement with VASP.", "The gap in r²SCAN is usually too narrow, but the 4f levels that are left out, above all Pr's and Tb's, can really lie inside a wide gap, and make the real one narrower still."], "caution": "The crystal's structure or ground state is in some doubt; see the notes after the results.", "values": {"refractive_index_at_long_wavelengths": 1.96, "electronic_permittivity": 3.85, "refractive_index_at_589_nm": 1.99, "refractive_index_at_589_nm_by_polarisation": {"at 11° from a": 1.96, "at 21° from c": 2.0, "along b": 2.01}, "birefringence_at_long_wavelengths": 0.041, "birefringence_at_589_nm": 0.043, "abbe_number": 47, "onset_of_direct_absorption_at_1_per_μm_eV": 5.87, "onset_above_band_gap_eV": 0.31, "onset_of_direct_absorption_at_10_per_μm_eV": 6.44, "direct_absorption_at_589_nm_per_μm": 0, "efficiency_of_an_ideal_solar_cell_0.5_μm_thick_by_direct_absorption_percent": 0.0}, "measured": ["Measured on Dy2O3 (phase not stated): electronic permittivity 3.42 (optical-region permittivity, evaporated thin film, amorphous or polycrystalline).", "Measured on Dy2O3 (Ia-3): electronic permittivity 3.42 (optical region, evaporated thin film).", "Measured: refractive index 2.035 (B-type, at 589 nm, only one index listed).", "Measured: refractive index 2.035 (B, at 589 nm)."], "structure": {"cell": {"a": 13.91, "b": 3.486, "c": 8.596, "beta": 100.07}, "sites": [["Dy", "4i", 0.135, 0, 0.487], ["Dy", "4i", 0.1907, 0, 0.1373], ["Dy", "4i", 0.4669, 0, 0.1869], ["O", "2a", 0, 0, 0], ["O", "4i", 0.0287, 0, 0.6564], ["O", "4i", 0.2941, 0, 0.3764], ["O", "4i", 0.3251, 0, 0.0299], ["O", "4i", 0.3721, 0, 0.7175]], "relaxed_in": "r²SCAN", "starting_structure": "a calculated one from the Open Quantum Materials Database"}, "ground_state": {"method": "r²SCAN", "program": "our DFT code", "energy_above_hull_meV_per_atom": 27, "magnetic_order_without_4f_moments": "none"}, "notes_on_the_results": {"notes": ["Every transition is moved up by 1.02 eV, which makes the least direct gap 5.75 eV, as in HSE06. The band gap in HSE06 is 5.56 eV, and without phonons nothing is absorbed between the two.", "The transition across r²SCAN's least direct gap, at a point near k = (0.88, 0, −0.06), is weak: its Kane energy 2|p|²/m is 0.02 eV, as a mean over polarisations. The first transition at that point whose mean Kane energy is 1 eV or more lies 1.20 eV higher.", "Some polarisation reaches 1 per μm at 5.82 eV, and at 6.06 eV all of them do, a spread of 0.23 eV. The first polarisation lies at 44° from c and the last along b, 90° apart.", "Up to 13 eV, the mean ε₂, smoothed, has a peak of 6.3 at 9.6 eV.", "The onsets share the error of HSE06's gap. In our tests on crystals other than halides to which it gave 4 to 6 eV, HSE06 missed 14 measured band gaps by 0.4 eV on average, nearly always too narrow, and 28 edges of absorption by as much, either way.", "The remaining notes are on the crystal's structure and ground state.", "The crystal lies 27 meV per atom above another structure of this formula, one from the Materials Project in space group Ia-3."], "on_the_method": {"known_error": "We have no test with 4f electrons held in the core, and in our tests on 54 other crystals with direct gaps over 1.2 eV, it missed the refractive index measured below the gap by 3% on average."}}, "run_times": {"this_property": ["Our DFT code, HSE06 single point with band energies (15 atoms, 36 k-points, bands at 6 k-points): 1.7 min on 16 vCPUs (AMD EPYC).", "Our DFT code, r²SCAN single point with independent-particle optics, 2 runs (15 atoms, 96 k-points): 18 s (1 k-point for the optics, 59 empty bands) and 3.2 min (75 empty bands) on 4 vCPUs (AMD EPYC).", "Together these used 42 vCPU-minutes."]}}